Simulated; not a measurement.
{"formula": "WS8Cl6", "space_group": "P-1", "property": "band gap", "method": {"name": "HSE06, without phonons or spin–orbit coupling, but for the values that name the coupling", "program": "dft", "known_error": ""}, "notes": ["The change that spin–orbit coupling makes to the gap is from HSE06 made self-consistent with it.", "Coordinates of k are in the reciprocal axes of the conventional cell."], "values": {"band_gap_eV": 1.15, "gap_type": "direct", "valence_top_at": "zone-boundary point k = (0.5, 0, −0.5)", "conduction_bottom_at": "zone-boundary point k = (0.5, 0, −0.5)", "least_direct_gap_eV": 1.15, "band_gap_with_spin_orbit_eV": 1.06, "least_direct_gap_with_spin_orbit_eV": 1.06}, "structure": {"cell": {"a": 7.902, "b": 7.916, "c": 12.386, "alpha": 97.28, "beta": 101.25, "gamma": 90.04}, "sites": [["W", "2i", 0.213, 0.2238, 0.3933], ["S", "2i", 0.0572, 0.2429, 0.8334], ["S", "2i", 0.1211, 0.4909, 0.9009], ["S", "2i", 0.2295, 0.0852, 0.9148], ["S", "2i", 0.2623, 0.5982, 0.8031], ["S", "2i", 0.37, 0.8143, 0.1104], ["S", "2i", 0.3771, 0.6162, 0.2042], ["S", "2i", 0.4198, 0.0266, 0.8252], ["S", "2i", 0.4808, 0.41, 0.1256], ["Cl", "2i", 0.065, 0.8668, 0.6114], ["Cl", "2i", 0.1253, 0.5007, 0.3935], ["Cl", "2i", 0.1589, 0.1879, 0.2028], ["Cl", "2i", 0.2609, 0.2574, 0.5827], ["Cl", "2i", 0.3042, 0.9481, 0.3929], ["Cl", "2i", 0.4914, 0.3141, 0.3984]], "relaxed_in": "r²SCAN+rVV10", "starting_structure": "a measured one from the Crystallography Open Database"}, "ground_state": {"method": "r²SCAN+rVV10", "program": "dft", "energy_above_hull_meV_per_atom": 0, "band_gap_eV": 0.66, "band_gap_with_spin_orbit_eV": 0.58, "magnetic_order": "none"}, "notes_on_the_results": {"notes": ["The conduction bands are as low at the zone-boundary point k = (0, 0.5, 0), to within 0.01 eV."]}, "run_times": {"this_property": ["HSE06 single point with band energies, 2 runs (30 atoms): 37 s (9 k-points, bands at 2 k-points) and 52 s (12 k-points, bands at 9 k-points) on 32 vCPUs (Intel Xeon).", "HSE06 single point (30 atoms, 12 k-points): 29 s on 32 vCPUs (Intel Xeon).", "HSE06+SOC single point with band energies (30 atoms, 9 k-points, bands at 2 k-points): 4.2 min on 32 vCPUs (Intel Xeon).", "Together these used 3.3 vCPU-hours."]}}